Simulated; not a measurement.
{"subject": "Diffusion of one Ru adatom on one layer of pseudomorphic Cu on Ir(111)", "series": ["Adatoms on one layer of pseudomorphic Cu on Ir(111), in which the adatom changes", "Ru adatoms on Ir(111), with a pseudomorphic cap beneath them, in which the cap changes"], "substrate": "The cell has Cu₁₆Ir₄₈ and one adatom, in 10.84 × 10.84 Å at 60°, and is 22.1 Å high. It was cut from the fcc crystal (a = 3.834 Å in r²SCAN+rVV10), with close-packed rows along x, and its lowest 32 atoms are held. The added element's arrangement is a chosen model, begun on the sites that continue the metal's own stacking, and wasn't compared with others, such as mixed, clustered or misfitted ones. The clean slab was relaxed in each semilocal method, also from one random shake, which found nothing lower by over 0.02 eV. No other reconstruction was tried, whatever the real face does.", "method": {"r²SCAN+rVV10": "Plane-wave PAW in the DFT code, with a cutoff of 570 eV (the middle of a smooth one), 3 × 3 k-points centred on Γ, Gaussian smearing of 0.15 eV extrapolated to zero, and a dipole correction. Spin is collinear, with a free moment. Each site and saddle is converged to 0.03 eV/Å on DFT's own forces, and each saddle's DFT curvature along its path is negative or nearly zero, unless a doubt says otherwise. Forces had an SCF tolerance of 1e-6 eV an atom, which is looser than the default. Each energy had the default, and the program's search for lower electronic states.", "PBEsol": "Converged in the same way at its own lattice constant (-0.1%), with a cutoff of 420 eV. r²SCAN+rVV10's points didn't give its barriers, so it had a search of its own, from those paths.", "RPBE": "Converged in the same way at its own lattice constant (+1.4%), with a cutoff of 420 eV. Its points began at r²SCAN+rVV10's, and it had no search of its own for other sites or paths.", "search": "The learned potential PET-MAD-S v1.6.0 and then PET-OMat-S v1.0.0, corrected to this case's 20 r²SCAN+rVV10 points, proposed the structures. From 6 unlike places it found 3 sites and traced 4 paths between sites, and 2 exchanges with one surface atom, of which DFT followed the lowest if it came within about 0.6 eV of the hops. Every energy here is DFT's, but which sites a saddle joins, and the stability of each point in other directions, rest on that corrected potential.", "left_out": "The energies have no zero-point or thermal part, and no spin–orbit coupling. The cell is neutral, and the surface has no defects but those named."}, "known_errors": ["No measurement on a strained, capped, alloyed or partly covered metal was compared. Against 87 measured barriers on flat faces, mostly of metals, r²SCAN+rVV10's median error is 26% (0.08 eV), more often too high than too low, which misses our mark of 20%. Between cases that share an adatom or a substrate and differ by over 0.1 eV, it has the right order in 169 of 186 pairs, with a mean error of 47% of the mean difference. The measurements have errors too, and those of different laboratories sometimes differ severalfold. On the 67 that all three have, the median errors are 25% in r²SCAN+rVV10, 26% in PBEsol and 19% in RPBE.", "Against 26 measured adsorption energies of metal atoms, nearly all on metals, r²SCAN+rVV10's median error is 26% (0.53 eV; always guessing the measured median gives 15%), and it binds too strongly in 21. That misses our mark of 10%.", "A harder search from other starts, begun on another potential, was made for 24 random cases of this sort. It changed none of 31 barriers by over 0.03 eV, and 2 more had a value in only one of the searches. Rearranged structures are only met by chance, and it met one over 0.1 eV below the usual search's lowest in 1 of those cases. In one its lowest site was 1.6 eV (20%) higher.", "In 15 random cases on flat metals, two more layers with a finer k-mesh and more vacuum changed barriers by a mean of 0.01 eV (2% of their mean size) and at most 0.03 eV, and adsorption energies by a mean of 0.04 eV (1% or less of their mean size) and at most 0.14 eV. In 1 case the larger cell gave no barrier. In one more the two cells' lowest sites were unlike structures, 2.8 eV apart.", "In 11 random cases on flat metals, a wider cell changed barriers by a mean of 0.01 eV (3% of their mean size) and at most 0.07 eV, and adsorption energies by a mean of 0.04 eV (1% of their mean size) and at most 0.11 eV. In one more the two cells' lowest sites were unlike structures, 1.1 eV apart."], "meanings": "An adsorption energy is from the clean slab and the free atom, and is negative where the atom binds. A barrier for hopping is the highest saddle on the lowest route that was found from the adatom's lowest site to a copy of it, less that site's energy. A structure counts as rearranged, and not as a site, if an atom of the slab has left its place, or if the adatom lies over 2 Å below where it would touch the slab from above (by covalent radii). In an exchange the adatom takes a surface atom's place, and that atom becomes the adatom. Its barrier also counts from the lowest site.", "doubts": ["Some of these results are doubtful; see the notes after them."], "energies_eV": {"barrier for hopping, in the easiest direction": {"r²SCAN+rVV10": 0.298, "PBEsol": 0.745, "RPBE": 0.395}, "barrier for exchange with a surface atom": {"r²SCAN+rVV10": 0.24, "PBEsol": 0.231, "RPBE": 0.075}, "adsorption energy": {"r²SCAN+rVV10": -4.037, "PBEsol": -4.992, "RPBE": -3.163}, "energy after an exchange, from the adatom's lowest site": {"r²SCAN+rVV10": -1.116}, "adsorption energy in the rearranged structure": {"r²SCAN+rVV10": -5.153}}, "agreement_between_methods": ["The barrier for hopping spans 0.447 eV among these 3 methods, or 93% of their mean size.", "The adsorption energy spans 1.829 eV among these 3 methods, or 45% of their mean size.", "Of the easiest hop and exchange, exchange is lower in r²SCAN+rVV10, PBEsol and RPBE.", "They agree on the sign of each energy that more than one of them gives."], "routes_in_r²SCAN+rVV10": {"barrier for hopping, in the easiest direction": "Routes of this height span the whole plane. On the corrected potential one of them has 4 moves, of 1.4, 1.6, 1.6 and 1.4 Å, and advances by (1.4, -2.3) Å.", "barrier for exchange with a surface atom": "On the corrected potential the Cu atom that is pushed out ends 2.9 Å from where the adatom was."}, "sites_and_saddles_in_r²SCAN+rVV10": {"lowest site": {"nearest_neighbours_A": "1 Cu at 2.30, 2 Cu at 2.31, 1 Ir at 2.35", "height_over_the_clean_slab's_outermost_atom_A": 0.23, "most_displaced_atom_of_the_slab": "Cu, by 0.75 Å", "adatom's_Bader_charge_e": 0.03, "adatom's_Hirshfeld_moment_muB": 0.95, "cell's_moment_muB": 1.01, "change_in_the_work_function_eV": 0.05, "atoms_around_the_adatom_A": "Ru 0.00 0.00 0.00; Cu 1.99 1.15 -0.10; Cu -2.00 1.15 -0.10; Cu 0.00 -2.30 -0.10; Ir 0.00 0.00 -2.35; Cu 0.00 2.98 -0.19; Cu 2.58 -1.49 -0.19; Cu -2.59 -1.49 -0.19; Ir 1.35 2.35 -2.31; Ir -1.36 2.35 -2.31; Ir 2.71 -0.01 -2.31; Ir -2.72 -0.01 -2.31; Ir 1.36 -2.35 -2.31; Ir -1.36 -2.35 -2.31"}, "saddle of the hop": {"energy_over_the_lowest_site_eV": 0.298, "place": "an hcp hollow (above an atom of the second layer)", "nearest_neighbours_A": "3 Cu at 2.34", "height_over_the_clean_slab's_outermost_atom_A": 1.14, "most_displaced_atom_of_the_slab": "Cu, by 0.48 Å", "adatom's_Bader_charge_e": 0.07, "adatom's_Hirshfeld_moment_muB": 2.44, "cell's_moment_muB": 3.61, "change_in_the_work_function_eV": -0.2, "adatom's_rough_share_of_the_motion_along_the_path": 0.52, "atoms_around_the_adatom_A": "Ru 0.00 0.00 0.00; Cu 1.77 1.02 -1.14; Cu 0.00 -2.04 -1.14; Cu -1.77 1.02 -1.14; Ir 0.00 0.00 -3.05; Cu 2.64 -1.52 -1.12; Cu 0.00 3.05 -1.12; Cu -2.64 -1.52 -1.12"}, "saddle of the exchange": {"energy_over_the_lowest_site_eV": 0.24, "nearest_neighbours_A": "1 Cu at 2.31, 1 Ir at 2.33, 2 Cu at 2.36", "height_over_the_clean_slab's_outermost_atom_A": 0.16, "most_displaced_atom_of_the_slab": "Cu, by 1.32 Å, with its neighbours 2 Cu at 2.29, 1 Ru at 2.31 Å", "adatom's_Bader_charge_e": 0.01, "adatom's_Hirshfeld_moment_muB": 0.84, "cell's_moment_muB": 0.82, "change_in_the_work_function_eV": 0.04, "adatom's_rough_share_of_the_motion_along_the_path": 0.23, "atoms_around_the_adatom_A": "Ru 0.00 0.00 0.00; Cu 0.00 -2.19 0.75; Ir 0.00 0.31 -2.31; Cu -1.87 1.43 -0.03; Cu 1.88 1.43 -0.03; Cu -2.53 -1.19 -0.10; Cu 2.53 -1.19 -0.11; Ir -1.35 -2.02 -2.23; Ir 1.35 -2.02 -2.23; Cu 0.00 3.36 -0.14; Ir -2.71 0.31 -2.23; Ir 2.71 0.31 -2.23; Ir -1.35 2.68 -2.24; Ir 1.36 2.68 -2.24; Cu -1.49 -3.68 -0.16; Cu 1.49 -3.67 -0.16"}, "end of the exchange": {"energy_over_the_lowest_site_eV": -1.116, "nearest_neighbours_A": "1 Cu at 2.47, 2 Ir at 2.61, 1 Ir at 2.63, 2 Cu at 2.69, 2 Cu at 2.71, 2 Cu at 2.80", "height_over_the_clean_slab's_outermost_atom_A": 0.05, "most_displaced_atom_of_the_slab": "Cu, by 2.49 Å, with its neighbours 2 Cu at 2.35, 1 Ru at 2.47 Å", "place": "in the place of the atom that it pushed out", "adatom's_Bader_charge_e": 0.06, "adatom's_Hirshfeld_moment_muB": 1.44, "cell's_moment_muB": 1.96, "change_in_the_work_function_eV": -0.26, "atoms_around_the_adatom_A": "Ru 0.00 0.00 0.00; Cu -1.54 -0.89 1.72; Ir -0.03 1.54 -2.11; Ir 1.32 -0.79 -2.11; Ir -1.37 -0.79 -2.10; Cu 2.69 -0.01 -0.03; Cu 1.33 2.34 -0.03; Cu -1.38 2.33 -0.02; Cu 1.34 -2.36 -0.02; Cu -2.80 0.05 -0.03; Cu -1.36 -2.45 -0.03; Ir 2.69 1.55 -2.13; Ir -2.73 1.55 -2.13; Ir -0.02 -3.15 -2.13"}}, "in_the_other_searches": {"PBEsol": {"lowest site": {"nearest_neighbours_A": "3 Cu at 2.30, 1 Ir at 2.32", "size_of_the_adatom's_moment_muB": 0.0}, "saddle of the easiest hop": {"place": "a bridge", "nearest_neighbours_A": "2 Cu at 2.33, 1 Cu at 2.58, 1 Cu at 2.76", "size_of_the_adatom's_moment_muB": 2.21}}}, "clean_surface": {"work_function_eV": {"r²SCAN+rVV10": 4.92, "PBEsol": 4.92, "RPBE": 4.61}, "top_layer's_d_band_centre_from_the_Fermi_level_eV": {"r²SCAN+rVV10": {"Cu": -2.29}}}, "free_atom": {"moment_muB": {"r²SCAN+rVV10": 4.0, "PBEsol": 4.0, "RPBE": 4.0}}, "notes_on_the_results": {"doubts": ["On the corrected potential, an endless route that avoids the lowest site has its top above that site by only 0.22 eV in r²SCAN+rVV10. So diffusion over long distances may need less than the barrier here, which includes leaving that site.", "The search met a structure in which the atom has gone beneath the surface, or displaced or reacted with its atoms, and which is 1.12 eV lower in r²SCAN+rVV10 and 1.12 eV lower in PBEsol. So any barriers are those of a metastable adatom. In r²SCAN+rVV10 that structure is the exchange's end.", "In r²SCAN+rVV10 and PBEsol a path between sites that is lower than the hop leads down into a rearranged structure, on the corrected potential. It wasn't counted as a hop, so the atom may well sink or react before it hops, and no rates are given.", "At the lowest site the atom lies at least partly within the top layer, so it is no ordinary adatom, and a hop's barrier includes its climb out."]}, "run_times": ["r²SCAN+rVV10 relaxation of a bulk metal in the DFT code (1 atoms): 12 s on 8 vCPUs (AMD EPYC).", "r²SCAN+rVV10 relaxation of a clean slab (64 atoms): 530 s on 16 vCPUs (AMD EPYC).", "search for sites and paths on the learned potential PET-MAD-S v1.6.0 (65 atoms): 256 s on 8 vCPUs (AMD EPYC).", "r²SCAN+rVV10 single points that steer the search in the DFT code, 5 runs (65 atoms): 283 to 892 s each on 16 vCPUs (AMD EPYC, AMD EPYC 9755, Intel Xeon).", "search for sites and paths on the learned potential PET-OMat-S v1.0.0, corrected to the DFT points so far, 6 runs (65 atoms): 172 to 541 s each on 8 vCPUs (AMD EPYC).", "r²SCAN+rVV10 points that settle a minimum, and its search for lower states, in the DFT code, 2 runs (65 atoms): 1,078 to 1,313 s each on 16 vCPUs (Intel Xeon).", "r²SCAN+rVV10 points that settle a saddle, and its search for lower states, in the DFT code, 3 runs (65 atoms): 944 to 1,860 s each on 16 vCPUs (AMD EPYC, Intel Xeon, Intel Xeon Platinum 8488C).", "r²SCAN+rVV10 single point of a clean slab, with the search for lower states, in the DFT code (64 atoms): 951 s on 16 vCPUs (AMD EPYC).", "r²SCAN+rVV10 states of a free atom in the DFT code (1 atoms): 60 s on 8 vCPUs (AMD EPYC).", "r²SCAN+rVV10 single points for the adatom's vibrations in the DFT code, 2 runs (65 atoms): 1,115 to 1,995 s each on 16 vCPUs (AMD EPYC 9755, Intel Xeon 6975P-C).", "PBEsol relaxation of a bulk metal in the DFT code (1 atoms): 8 s on 8 vCPUs (AMD EPYC).", "PBEsol relaxation of a clean slab, 2 runs (64 atoms): 14 to 186 s each on 16 vCPUs (AMD EPYC).", "PBEsol single point of a clean slab, with the search for lower states, in the DFT code (64 atoms): 286 s on 16 vCPUs (Intel Xeon).", "PBEsol states of a free atom in the DFT code (1 atoms): 14 s on 8 vCPUs (AMD EPYC).", "PBEsol points that settle a minimum, and its search for lower states, in the DFT code, 2 runs (65 atoms): 369 to 447 s each on 16 vCPUs (AMD EPYC, Intel Xeon 6975P-C).", "PBEsol points that settle a saddle, and its search for lower states, in the DFT code, 3 runs (65 atoms): 429 to 561 s each on 16 vCPUs (AMD EPYC, Intel Xeon).", "PBEsol single points that steer the search in the DFT code, 3 runs (65 atoms): 116 to 246 s each on 16 vCPUs (AMD EPYC, Intel Xeon).", "RPBE relaxation of a bulk metal in the DFT code (1 atoms): 9 s on 8 vCPUs (AMD EPYC).", "RPBE relaxation of a clean slab, 2 runs (64 atoms): 20 to 198 s each on 16 vCPUs (AMD EPYC).", "RPBE single point of a clean slab, with the search for lower states, in the DFT code (64 atoms): 302 s on 16 vCPUs (AMD EPYC).", "RPBE states of a free atom in the DFT code (1 atoms): 16 s on 8 vCPUs (AMD EPYC).", "RPBE points that settle a minimum, and its search for lower states, in the DFT code (65 atoms): 348 s on 16 vCPUs (AMD EPYC).", "RPBE points that settle a saddle, and its search for lower states, in the DFT code, 3 runs (65 atoms): 418 to 848 s each on 16 vCPUs (AMD EPYC, Intel Xeon)."]}